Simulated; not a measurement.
{"formula": "Li2SiF6", "space_group": "P321", "property": "lattice thermal conductivity", "of": {"temperature_K": 300}, "method": {"name": "the phonons' Boltzmann equation with three-phonon, four-phonon and isotope scattering, and wave-like tunnelling between branches, on forces from r²SCAN", "program": "The DFT code, phono3py 4.13 and FourPhonon 1.3, with our own scripts for the force constants", "known_error": "In our test of r²SCAN near 300 K on 7 crystals with such strongly damped phonons, it was typically a factor of 1.4 from the measured value, and mostly too low."}, "notes": ["The crystal is taken as perfectly ordered, and any mixing of its elements on one kind of site, as in a solid solution, would usually lower the conductivity, and greatly if their masses differ widely.", "The conductivity is a mean over directions, for the perfect lattice as it is at 0 K, whether or not that survives to this temperature.", "The force constants were fitted to the forces in 52 randomly displaced supercells, with Born charges found by perturbation theory with r²SCAN.", "The strongest bonds set the cubic forces' share, which says little of a loosely held atom.", "The carriers' medians are weighted by the heat that each mode carries, and that of the free path needn't be the product of the other two. These medians follow whichever modes still carry the heat, so more scattering can raise them.", "Branches are counted from the lowest at each wavevector.", "The phonons' mesh has 225 wavevectors, and a listed mode's share of the heat is that of all its equivalent wavevectors together. The modes nearest Γ also stand for the longer waves that the mesh misses, so their shares, and those of the lowest frequencies, depend on the mesh. The four-phonon rates are sampled at random, so the lifetime and share of a mode that is scattered mostly that way can be far off.", "Tunnelling between branches is in the conductivity, and is left out of the shares of the heat and of the medians.", "An element's sites are numbered in the order in which the structure lists them.", "Wavevectors q are in the reciprocal axes of the conventional cell.", "The remaining notes are on the crystal's structure and ground state.", "The gap of a halide in r²SCAN is typically 25 to 35% too narrow, by our tests."], "caution": "Some of these results are doubtful; see the notes after them.", "values": {"conductivity_W_per_m_K": 2.9, "conductivity_by_axis_W_per_m_K": {"a": 2.9, "b": 2.9, "c": 2.8}, "isotopically_pure_conductivity_W_per_m_K": 2.9, "conductivity_in_100_nm_grains_W_per_m_K": 2.5, "conductivity_by_axis_within_one_100_nm_grain_W_per_m_K": {"a": 2.5, "b": 2.5, "c": 2.4}, "frequency_below_which_heat_is_carried_in_100_nm_grains_cm-1": {"50%": 73, "90%": 130}, "percent_of_heat_by_the_lowest_three_branches_in_100_nm_grains": 71, "lattice_thermal_diffusivity_mm2_per_s": 0.89, "isochoric_heat_capacity_MJ_per_m3_K": 3.21, "heat_carriers": {"median_free_path_nm": 14, "median_speed_km_per_s": 3.0, "median_lifetime_ps": 4.5, "percent_of_heat_capacity_that_carries_half_the_heat": 0.99}, "frequency_below_which_heat_is_carried_cm-1": {"50%": 67, "90%": 120}, "percent_of_heat_by_frequency_cm-1": {"0 to 50": 23, "50 to 100": 57, "100 to 150": 13, "150 to 200": 1, "200 to 250": 0, "250 to 300": 1, "over 300": 5}, "percent_of_heat_by_branch": {"1": 20, "2": 32, "3": 24, "4": 4, "5": 6, "6": 4, "7 to 81": 11}, "modes_that_carry_the_most_heat": [{"branch": 3, "at": "q = (1/5, 0, 0)", "equivalent_wavevectors": 6, "frequency_cm-1": 56, "speed_km_per_s": 5.7, "lifetime_ps": 7.5, "percent_of_heat": 8.4}, {"branch": 2, "at": "q = (1/5, 0, 0)", "equivalent_wavevectors": 6, "frequency_cm-1": 33, "speed_km_per_s": 3.4, "lifetime_ps": 12, "percent_of_heat": 5.1}, {"branch": 2, "at": "q = (1/5, 0, 1/9)", "equivalent_wavevectors": 6, "frequency_cm-1": 41, "speed_km_per_s": 3.2, "lifetime_ps": 13, "percent_of_heat": 3.9}, {"branch": 2, "at": "q = (0, 1/5, 1/9)", "equivalent_wavevectors": 6, "frequency_cm-1": 41, "speed_km_per_s": 3.2, "lifetime_ps": 12, "percent_of_heat": 3.6}, {"branch": 3, "at": "q = (0, 1/5, 1/9)", "equivalent_wavevectors": 6, "frequency_cm-1": 67, "speed_km_per_s": 5.0, "lifetime_ps": 4.4, "percent_of_heat": 3.2}, {"branch": 1, "at": "q = (1/5, 0, 1/9)", "equivalent_wavevectors": 6, "frequency_cm-1": 41, "speed_km_per_s": 3.2, "lifetime_ps": 10, "percent_of_heat": 3.0}, {"branch": 3, "at": "q = (1/5, 0, 1/9)", "equivalent_wavevectors": 6, "frequency_cm-1": 66, "speed_km_per_s": 5.0, "lifetime_ps": 3.8, "percent_of_heat": 2.8}, {"branch": 3, "at": "q = (0, 0, 1/9)", "equivalent_wavevectors": 2, "frequency_cm-1": 43, "speed_km_per_s": 5.0, "lifetime_ps": 10.0, "percent_of_heat": 2.7}], "heat_capacity_weighted_anharmonic_linewidth_percent_of_frequency": 4.2, "that_linewidth_without_four_phonon_scattering_percent": 2.8, "cubic_forces_at_classical_thermal_displacements_percent_of_harmonic": 15, "four_phonon_percent_of_heat_carrying_phonons_scattering": 16, "tunnelling_percent_of_conductivity": 21}, "structure": {"cell": {"a": 8.164, "c": 4.505}, "sites": [["Li", "3e", 0.3681, 0, 0], ["Li", "3f", 0.7028, 0, 0.5], ["Si", "1a", 0, 0, 0], ["Si", "2d", "1/3", "2/3", 0.5114], ["F", "6g", 0.0943, 0.197, 0.7869], ["F", "6g", 0.1372, 0.5823, 0.7261], ["F", "6g", 0.2261, 0.4697, 0.2972]], "relaxed_in": "r²SCAN", "starting_structure": "a calculated one from the Materials Project"}, "ground_state": {"method": "r²SCAN", "program": "dft", "energy_above_hull_meV_per_atom": 0, "magnetic_order": "none"}, "notes_on_the_results": {"notes": ["The conductivity would be 17% higher without four-phonon scattering, and unchanged in the relaxation-time approximation.", "Our own correction for the longest sound waves, which phono3py's mesh samples poorly, gives 12% of the conductivity.", "The grains' walls are taken to scatter every phonon. The conductivity in grains includes 0.61 W/(m K) of tunnelling, which was calculated again with the walls' scattering added to the modes' widths. The values by axis within one grain include tunnelling.", "Tunnelling isn't calculated again for the mean values without four-phonon scattering and with one isotope of each element, but is held at 0.61 W/(m K).", "By the fitted force constants, the lowest optical mode at Γ is 94 cm⁻¹, moving the atoms mostly along c, with 77% of its kinetic energy on F (52% on F1 and 14% on F2) and 20% on Si (13% on Si1); and the lowest mode of the waves that double the cell, at M, is 64 cm⁻¹, moving the atoms mostly along c, with 75% of its kinetic energy on F (49% on F1 and 13% on F3) and 18% on Si (13% on Si1). A mode can be low because its atoms are heavy, so these shares needn't show which atom is held most loosely.", "At 300 K its phonons are strongly damped. Heat then also shifts their frequencies, which is left out, and can change the value by a third or more.", "A separate calculation of its harmonic spectrum, by frozen waves, found no imaginary mode at its own wavevectors."]}, "run_times": {"this_property": ["Drawing of randomly displaced supercells: 3 s on 4 vCPUs (AMD EPYC).", "r²SCAN single point, 48 runs: from 6 s (135 atoms, 2 k-points) to 24 s (135 atoms, 2×2×2 k-mesh) on 16 vCPUs (AMD EPYC), summing to 8.3 min.", "r²SCAN single point, 8 runs: from 16 s to 18 s (both of those: 81 atoms, 4 k-points) on 4 vCPUs (AMD EPYC), summing to 2.3 min.", "r²SCAN DFPT permittivity and Born charges with their ground state (27 atoms, 36 k-points, further k-points of its own for the field's response): 14 s on 16 vCPUs (AMD EPYC).", "phono3py and FourPhonon, phonon Boltzmann transport with three-phonon scattering and randomly sampled four-phonon processes, after a fit of force constants to given forces (27 atoms, 225 three-phonon q-points): 4.3 min on 16 vCPUs (Intel Xeon).", "Together these used 3.6 vCPU-hours."]}}